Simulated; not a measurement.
{"formula": "MgCd4Te5", "space_group": "R3m", "property": "surface energy and band edges", "of": {"face": "(1 1 -2 0)", "termination": "MgCd4Te5, with MgCd4Te5 at 2.30 Å beneath it as cut"}, "method": {"name": "r²SCAN+rVV10 on a slab, with HSE06 for the band edges that are marked so", "program": "dft", "known_error": "In our tests on ten faces, ionisation energies were on average 0.4 eV off in HSE06 and 0.8 in r²SCAN, and up to 1.1 and 1.7 too low (MgO), and seven faces' affinities 0.3 and 0.4 eV off on average, and up to 0.9 and 1.2; the surface energy is untested."}, "notes": ["The cut breaks 5.4 Cd–Te (2.82 Å) and 1.3 Mg–Te (2.80 Å) bonds per nm², for the two new faces together.", "The slab is bare and stoichiometric. A learned potential (PET-OMat) chose its cut and starting positions, from which r²SCAN+rVV10 relaxed it, with its middle held. A reconstruction may have been missed.", "The remaining notes are on the crystal's structure and ground state.", "The gap in r²SCAN+rVV10 is typically 20 to 30% too narrow, by our tests.", "With spin–orbit coupling a gap in r²SCAN+rVV10 is usually too narrow, so it needn't be nearer the real one than the gap without."], "structure": {"cell": {"a": 4.601, "c": 56.287}, "sites": [["Mg", "3a", 0, 0, 0], ["Cd", "3a", 0, 0, 0.1998], ["Cd", "3a", 0, 0, 0.3991], ["Cd", "3a", 0, 0, 0.6001], ["Cd", "3a", 0, 0, 0.7995], ["Te", "3a", 0, 0, 0.1496], ["Te", "3a", 0, 0, 0.3488], ["Te", "3a", 0, 0, 0.5499], ["Te", "3a", 0, 0, 0.7493], ["Te", "3a", 0, 0, 0.9504]], "relaxed_in": "r²SCAN+rVV10", "starting_structure": "a calculated one from the Alexandria database", "slab": {"atoms": 80, "thickness_A": 18.4, "surface_cell": {"a": 7.97, "b": 18.95, "gamma": 81.9}}}, "values": {"surface_energy_J_per_m2": 0.39, "ionisation_energy_eV": 5.59, "electron_affinity_eV": 4.19, "ionisation_energy_hse06_eV": 5.81, "electron_affinity_hse06_eV": 4.02, "gap_at_face_eV": 1.4, "tensile_surface_stress_averaged_over_directions_N_per_m": 0.3, "outer_atoms_move_out_from_slab_middle_A": {"Mg": -0.58, "Cd": -0.59, "Te": {"least": 0.13, "greatest": 0.25}}}, "ground_state": {"method": "r²SCAN+rVV10", "program": "dft", "energy_above_hull_meV_per_atom": 1, "magnetic_order": "none"}, "notes_on_the_results": {"notes": ["The values leave out spin–orbit coupling, which takes the crystal's gap from 1.40 to 1.14 eV, and can move both band edges."]}, "run_times": {"this_property": ["The learned potential PET-OMat, first guess at the structure, which DFT may not use (10 atoms): 7 s on 4 vCPUs (Intel Xeon).", "The learned potential PET-OMat, screening and relaxations of candidate slabs, 4 runs (at most 128 atoms): from 34 s (1 face) to 4.3 min (14 faces) on 16 vCPUs, summing to 7.7 min.", "r²SCAN+rVV10 relaxation in a fixed cell, 4 runs (cell with vacuum): from 50 s (50 atoms, 3 k-points, 4 steps) to 2.5 min (80 atoms, 4 k-points, 5 steps) on 16 vCPUs (AMD EPYC), summing to 6.0 min.", "r²SCAN+rVV10 single point, 17 runs: from 24 s (50 atoms, 2 k-points, cell with vacuum) to 6.8 min (80 atoms, 21 k-points, cell with vacuum) on 16 vCPUs (AMD EPYC), summing to 39 min.", "r²SCAN+rVV10 single point, 4 runs (10 atoms): from 15 s (55 k-points) to 33 s (66 k-points) on 4 vCPUs (AMD EPYC), summing to 1.8 min.", "r²SCAN+rVV10 single point with band energies, 2 runs (80 atoms, cell with vacuum): 4.8 min (6 k-points, bands at 11 k-points) and 5.5 min (5 k-points, bands at 13 k-points) on 16 vCPUs (AMD EPYC).", "r²SCAN+rVV10 single point with band energies, 2 runs (10 atoms, bands at 1 k-point): 5 s (25 k-points) and 6 s (49 k-points) on 4 vCPUs (AMD EPYC).", "HSE06 single point (10 atoms, 49 k-points): 21 s on 16 vCPUs (AMD EPYC).", "HSE06 single point, 2 runs (50 atoms, cell with vacuum): 14 min (2 k-points) and 32 min (3 k-points) on 32 vCPUs (AMD EPYC).", "Together these used 42 vCPU-hours.", "These runs were for 6 cuts of its faces together."]}}